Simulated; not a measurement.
{"formula": "Cs2Sb4O11", "space_group": "C2/m", "property": "electric field gradients and quadrupole couplings", "method": {"name": "r²SCAN", "program": "dft", "known_error": "In our tests on 74 crystals, 83 quadrupole couplings of various elements lay typically 10% from the measured ones, and within 25% four times in five, though small ones can be far off."}, "notes": ["The gradients are for atoms at rest. Vzz is the tensor's principal value of largest size. A coupling is the size of eQVzz/h, for the isotope's tabulated quadrupole moment Q (Stone, IAEA, INDC(NDS)-0833, 2021). A site's number counts its element's sites in the structure's order.", "Spin–orbit coupling is left out, which can move the gradients at and beside Sb. In our tests it moved some heavy elements' by next to nothing, and Bi's in Bi₂Se₃ by over half.", "The remaining notes are on the crystal's structure and ground state.", "The gap in r²SCAN is typically 20 to 30% too narrow, by our tests."], "caution": "Some of these results are doubtful; see the notes after them.", "values": {"sites": {"Cs1": {"Vzz_1e21_V_per_m2": 9.7, "asymmetry": 0.56, "isotope": "133Cs", "quadrupole_coupling_size_MHz": 0.805, "highest_NQR_line_MHz": 0.167}, "Cs2": {"Vzz_1e21_V_per_m2": -12.4, "asymmetry": 0.04, "isotope": "133Cs", "quadrupole_coupling_size_MHz": 1.03, "highest_NQR_line_MHz": 0.22}, "Sb1": {"Vzz_1e21_V_per_m2": -9.06, "asymmetry": 0.47, "Vzz_axis": "along b", "isotope": "121Sb", "quadrupole_coupling_size_MHz": 119, "highest_NQR_line_MHz": 34.3}, "Sb2": {"Vzz_1e21_V_per_m2": 13.7, "asymmetry": 0.25, "Vzz_axis": "towards a neighbouring O", "isotope": "121Sb", "quadrupole_coupling_size_MHz": 180, "highest_NQR_line_MHz": 53.5}, "Sb3": {"Vzz_1e21_V_per_m2": 7.94, "asymmetry": 0.72, "Vzz_axis": "towards a neighbouring O", "isotope": "121Sb", "quadrupole_coupling_size_MHz": 104, "highest_NQR_line_MHz": 28.9}, "O1": {"Vzz_1e21_V_per_m2": -9.05, "asymmetry": 0.89, "isotope": "17O", "quadrupole_coupling_size_MHz": 5.6, "highest_NQR_line_MHz": 1.51}, "O2": {"Vzz_1e21_V_per_m2": 13.7, "asymmetry": 0.2, "isotope": "17O", "quadrupole_coupling_size_MHz": 8.5, "highest_NQR_line_MHz": 2.53}, "O3": {"Vzz_1e21_V_per_m2": -9.17, "asymmetry": 0.3, "isotope": "17O", "quadrupole_coupling_size_MHz": 5.68, "highest_NQR_line_MHz": 1.68}, "O4": {"Vzz_1e21_V_per_m2": 12.7, "asymmetry": 0.61, "isotope": "17O", "quadrupole_coupling_size_MHz": 7.84, "highest_NQR_line_MHz": 2.21}, "O5": {"Vzz_1e21_V_per_m2": -11.7, "asymmetry": 0.48, "isotope": "17O", "quadrupole_coupling_size_MHz": 7.25, "highest_NQR_line_MHz": 2.09}, "O6": {"Vzz_1e21_V_per_m2": 10.9, "asymmetry": 0.9, "isotope": "17O", "quadrupole_coupling_size_MHz": 6.75, "highest_NQR_line_MHz": 1.81}, "O7": {"Vzz_1e21_V_per_m2": 12.6, "asymmetry": 0.53, "isotope": "17O", "quadrupole_coupling_size_MHz": 7.8, "highest_NQR_line_MHz": 2.23}, "O8": {"Vzz_1e21_V_per_m2": 9.55, "asymmetry": 1.0, "isotope": "17O", "quadrupole_coupling_size_MHz": 5.91, "highest_NQR_line_MHz": 1.57}}}, "structure": {"cell": {"a": 19.755, "b": 7.665, "c": 7.335, "beta": 96.34}, "sites": [["Cs", "4i", 0.0051, 0, 0.2508], ["Cs", "4i", 0.2265, 0, 0.0033], ["Sb", "4i", 0.4239, 0, 0.381], ["Sb", "4i", 0.4288, 0, 0.8991], ["Sb", "8j", 0.1742, 0.2444, 0.44], ["O", "4g", 0, 0.332, 0], ["O", "4i", 0.1598, 0, 0.3734], ["O", "4i", 0.3335, 0, 0.4875], ["O", "4i", 0.3847, 0, 0.1282], ["O", "4i", 0.4773, 0, 0.6532], ["O", "8j", 0.0905, 0.2491, 0.5736], ["O", "8j", 0.1268, 0.3032, 0.1968], ["O", "8j", 0.2385, 0.2152, 0.6644]], "relaxed_in": "r²SCAN", "starting_structure": "a measured one from the Crystallography Open Database"}, "ground_state": {"method": "r²SCAN", "program": "dft", "energy_above_hull_meV_per_atom": 0, "magnetic_order": "none"}, "notes_on_the_results": {"notes": ["By Löwdin's projections, Sb1's p orbital along the axis of Vzz holds 0.59 electrons, and the two across it 0.58 each on average; Sb2's p orbital along the axis of Vzz holds 0.58 electrons, and the two across it 0.58 each on average; Sb3's p orbital along the axis of Vzz holds 0.58 electrons, and the two across it 0.59 each on average. These counts move charge from anions to cations, so they compare only between sites with like neighbours, and to about 0.03 electron. In our tests an imbalance of under 0.2 electron followed the gradient poorly.", "Where the asymmetry is near 1, Vzz's sign and axis say little."]}, "run_times": {"this_property": ["r²SCAN single point with electric field gradients (34 atoms, 75 k-points): 17 s on 16 vCPUs (AMD EPYC).", "r²SCAN single point (34 atoms, 75 k-points): 22 s on 16 vCPUs (AMD EPYC).", "Together these used 10 vCPU-minutes."]}}